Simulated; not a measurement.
{"formula": "Ra2Rh3O8", "space_group": "P-1", "property": "band gap", "method": {"name": "HSE06, without phonons or spin–orbit coupling", "program": "dft", "known_error": "In our one test on a magnet of a 4d or 5d metal HSE06's gap was about 2 eV wider than the measured one, and in 44 magnetic insulators of 3d metals it missed by 0.7 eV on average."}, "notes": ["Whether the gap is direct is judged in the zone of the magnetic cell, which is twice as large as the crystal's primitive cell and folds its bands.", "Spin–orbit coupling, which is left out, may change this gap.", "An atomic sphere holds only a third to three quarters of a 4d or 5d ion's spin.", "The remaining notes are on the crystal's structure and ground state.", "Nearly all the compounds of Ra from which the hull is built are copies of like elements' compounds, so a missing competing phase is likelier than usual.", "The magnetic orders were compared without spin–orbit coupling, which is strong on Rh, and can change which is lowest.", "r²SCAN can choose the wrong magnetic order, or give one to a crystal that really has none."], "caution": "Some of these results are doubtful; see the notes after them.", "structure": {"cell": {"a": 5.396, "b": 6.32, "c": 6.848, "alpha": 115.08, "beta": 107.53, "gamma": 90.51}, "sites": [["Ra", "2i", 0.1791, 0.7136, 0.4368], ["Rh", "1a", 0, 0, 0], ["Rh", "2i", 0.4964, 0.2528, 0.998], ["O", "2i", 0.1164, 0.701, 0.8384], ["O", "2i", 0.1276, 0.1222, 0.8182], ["O", "2i", 0.401, 0.0782, 0.1738], ["O", "2i", 0.4841, 0.5799, 0.1922]], "relaxed_in": "r²SCAN", "starting_structure": "a guess, made by putting other elements into another crystal's structure, with its cell estimated from like compounds, by learned potentials and a fit to DFT's volumes"}, "values": {"band_gap_eV": 1.51, "gap_type": "indirect", "least_direct_gap_eV": 1.62, "band_gap_with_spin_orbit_eV": null, "sizes_of_the_largest_moments_within_atomic_spheres_μB": {"Rh": 0.51, "O": 0.16}}, "ground_state": {"method": "r²SCAN", "program": "dft", "energy_above_hull_meV_per_atom": 71, "band_gap_eV": 0.31, "band_gap_with_spin_orbit_eV": 0.3, "magnetic_order": "antiferromagnetic"}, "notes_on_the_results": {"notes": ["HSE06 can hold up moments and open a false gap in a compound of a 4d or 5d metal that is really a metal, as many ruthenates and molybdates are.", "HSE06 with spin–orbit coupling isn't set up here for magnets. The change that the coupling makes in r²SCAN would leave a gap of 1.50 eV, but what it does to this partly filled shell there needn't hold in HSE06.", "The remaining notes are on the crystal's structure and ground state.", "The crystal's relaxation began in space group C2/m with 13 atoms in the primitive cell, and didn't keep that symmetry.", "Against the structure on which the magnetic orders were first compared, the lowest one's relaxation strains the crystal by up to 2.3% and shifts atoms by up to 0.10 Å."]}, "run_times": {"this_property": ["HSE06 single point with band energies (26 atoms, 12 k-points, bands at 3 k-points, spin-polarised): 66 s on 32 vCPUs (Intel Xeon)."]}}